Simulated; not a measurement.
{"molecule": "ReO2F3", "what": "How trifluorodioxorhenium ionises, takes up an electron and breaks into ions, in the gas", "formula": "F3O2Re", "about": "Each species is calculated as one molecule in vacuum, in its lowest form found. Molecules are chosen to fill series, and some have never been made.", "series": ["The ions of ReOₙF3, in the gas", "The ions of ReO2Fₙ, in the gas", "Ions by the loss of O from ReO2Fₙ, in the gas", "Ions by the loss of F from ReOₙF3, in the gas", "Ions by the loss of F from ReO2Fₙ, in the gas"], "method": {"program": "PySCF 2.15.1, with density fitting. Our own code converges most of its orbitals, by direct minimisation, moves the atoms, and does some of its sums in a faster order.", "structures": "Relaxed in ωB97X-D3(BJ) and def2-TZVP (def2-SVP on C and H past 12 atoms), with core potentials beyond Kr, and with diffuse s and p functions for an anion. Differences of its forces gave the harmonic vibrations. Hirshfeld's charges and spins rest on spherical, spin-restricted Hartree–Fock atoms in their ground configurations, with fractional fillings.", "search": "A neutral's shapes, conformers and spins were searched with the learned potential OrbMol-v2, and then with DFT. Each ion was relaxed in its likely spins, first in def2-SVP, from the neutral's structure, from forms that the potential proposed and, with up to 8 atoms, from stretched and bent ones. It's the lowest form that any start reached, even if its bonds changed. Other isomers weren't searched for, and may lie lower.", "energies": "Differences of single points on those structures, with all electrons and scalar relativity (X2C), in x2c-TZVPPall with diffuse s, p and d functions (on H, x2c-TZVPall with a diffuse s). Each electronic state is the lowest found in ωB97X-D3(BJ), and the other methods start from it. Open shells are unrestricted, and so is a singlet where that was found to lower it. The main method is ωB97M-V, whose VV10 term is added after convergence, and B2GP-PLYP is a double hybrid. Each species has the spin that is lowest in ωB97M-V, unless all three other functionals put another lower. PBE0, and r²SCAN more so, tend to spread a hole or an extra electron too widely, which makes such ions too stable. An anion counts only if it holds its electron, in ωB97M-V and at its own structure, since the energy of one that doesn't depends on the basis.", "CCSD(T)": "On BHandHLYP's determinant of the same state, in x2c-QZVPPall with diffuse s to f functions (on H, x2c-TZVPPall with diffuse s and p). The empty orbitals are cut to the natural ones with fillings over about 10⁻⁴, and MP2 adds the rest. The valence is correlated, with the outer core of groups 1 to 12 and the filled d shell of groups 13 and 14. It isn't extrapolated to a complete basis.", "shared_terms": "Every method's value includes the same spin–orbit shift, from two-component X2C with Boettger's screening, in a split-valence basis, with 30% exact and 70% non-collinear Slater exchange, whose spin part is scaled where a transition metal's spin would otherwise change. In tests that scaling itself lowered a state by up to 0.14 eV (2% of an ionisation energy), and which states had it isn't recorded. The shift can also miss much of a degenerate level's lowering, which matters most in small radicals of heavy metals. Adiabatic values and thresholds are for 0 K, with the same unscaled zero-point energies. Vertical ones have none. An affinity is positive where the anion lies below the neutral."}, "checks_against_measurements": ["On 24 measured vertical ionisation energies of transition metals' compounds (d⁰ and d¹⁰ halides and oxides, metallocenes and two carbonyls), ωB97M-V is off by a mean of 0.22 eV (2.3%), which passes the limit of 5% that was set beforehand, as do its trends. It had no case like this one, so this counts as unchecked.", "On 23 measured adiabatic ionisation energies of transition metals' compounds (small oxides, carbonyls, Cp compounds and three monofluorides), ωB97M-V is off by a mean of 0.22 eV (2.9%), which passes the limit of 5% that was set beforehand, as do its trends. It had no case like this one, so this counts as unchecked.", "On 36 measured adiabatic electron affinities of transition metals' compounds (mostly oxides and carbonyls, with only two halides), ωB97M-V is off by a mean of 0.20 eV (9.8%), which passes the limit of 12% that was set beforehand, as do its trends. It had no case like this one, so this counts as unchecked.", "On 14 measured vertical detachment energies (two thirds of them of metal halides' closed-shell anions), ωB97M-V is off by a mean of 0.13 eV (2.7%), but that is too few to judge. It gave no value for 1 more. Its mean signed error is -2.0%, and its largest is 0.22 eV. Its differences between related molecules are 17% off, and 5 of the 5 that are clearly not zero have the right sign. The other methods' mean errors are PBE0-D3(BJ) 11.1% on 14, r²SCAN-D4 15.0% on 14, B2GP-PLYP-D3(BJ) 5.4% on 14, CCSD(T) 1.2% on 14.", "On 16 measured thresholds of dissociative ionisation (of halomethanes, three hydrides and three carbonyls), ωB97M-V is off by a mean of 0.25 eV (2.1%), which passes the limit of 3% that was set beforehand, as do its trends. It had no case like this one, so this counts as unchecked.", "Vertical affinities and the other thresholds have no check of their own."], "check_of_the_search": "120 of these molecules, of up to 25 atoms, were drawn at random and calculated again from other starts, with twice the search. Of 63 main-group ones, 59 kept their ionisation energies and adiabatic affinity within 0.05 eV (about 0.5% of an ionisation energy), and in 1 a value changed by over 0.2 eV or only one search found the ion. Of 57 with a transition metal, 54 kept their ionisation energies and adiabatic affinity within 0.05 eV (about 0.5% of an ionisation energy), and in none a value changed by over 0.2 eV or only one search found the ion.", "check_in_a_second_code": "Psi4 1.11 repeated ωB97M-V's single points for 56 small molecules drawn at random, from its own first guess and with no search for the electronic state. Of 99 adiabatic ionisation energies and affinities, 88 agree within 0.02 eV (about 0.2% of an ionisation energy, or 1% of an affinity), and 9 differ by over 0.1 eV. In 8 of those Psi4's total energies are the higher, as they would be if it stopped in a higher state. The median difference is 0.3 meV. ", "doubts": ["Some of these results are doubtful; see the notes after them."], "ionisation": {"vertical_ionisation_energy": {"eV": {"ωB97M-V": 13.54, "PBE0-D3(BJ)": 13.34, "r²SCAN-D4": 13.15, "B2GP-PLYP-D3(BJ)": 14.0, "CCSD(T)": 13.68}, "agreement": "They agree on its sign, and span 0.85 eV (6% of ωB97M-V's).", "of_which_eV": {"spin–orbit": 0.0}}, "adiabatic_ionisation_energy": {"eV": {"ωB97M-V": 12.81, "PBE0-D3(BJ)": 12.68, "r²SCAN-D4": 12.53, "B2GP-PLYP-D3(BJ)": 13.03, "CCSD(T)": 13.04}, "agreement": "They agree on its sign, and span 0.51 eV (4% of ωB97M-V's).", "of_which_eV": {"zero-point": -0.02, "spin–orbit": 0.01}}, "the_ion's_relaxation_from_the_neutral's_structure_in_ωB97M-V_eV": -0.72, "the_orbital_that_is_emptied_in_ωB97M-V": {"percent_on": {"O 2p": 97}, "rms_radius_Å": 1.6, "without_that_electron_it_is_a": "doublet"}}, "attachment": {"vertical_electron_affinity": {"eV": {"ωB97M-V": 2.71, "PBE0-D3(BJ)": 2.54, "r²SCAN-D4": 2.21, "B2GP-PLYP-D3(BJ)": 2.26, "CCSD(T)": 2.43}, "agreement": "They agree on its sign, and span 0.50 eV (18% of ωB97M-V's).", "of_which_eV": {"spin–orbit": 0.1}}, "adiabatic_electron_affinity": {"eV": {"ωB97M-V": 3.21, "PBE0-D3(BJ)": 3.02, "r²SCAN-D4": 2.78, "B2GP-PLYP-D3(BJ)": 2.9, "CCSD(T)": 3.07}, "agreement": "They agree on its sign, and span 0.43 eV (13% of ωB97M-V's).", "of_which_eV": {"zero-point": 0.05, "spin–orbit": 0.02}}, "anion's_vertical_detachment_energy": {"eV": {"ωB97M-V": 3.87, "PBE0-D3(BJ)": 3.67, "r²SCAN-D4": 3.3, "B2GP-PLYP-D3(BJ)": 3.3, "CCSD(T)": 3.52}, "agreement": "They agree on its sign, and span 0.57 eV (15% of ωB97M-V's).", "of_which_eV": {"spin–orbit": 0.05}}, "the_ion's_relaxation_from_the_neutral's_structure_in_ωB97M-V_eV": -0.54, "the_extra_electron's_orbital_in_the_relaxed_anion_in_ωB97M-V": {"percent_on": {"Re 5d": 58, "O 2p": 21, "F 2p": 17}, "rms_radius_Å": 1.4, "without_that_electron_it_is_a": "singlet"}}, "breaking": {"a_threshold_is": "The least energy that an electron has to bring, for two parts at rest in their lowest forms. An ion can appear later than that, since no barrier or rate of breaking is calculated, and attachment happens only at the molecule's resonances, which aren't calculated either. A negative threshold means that the step gives out energy. To break a bond into neutrals or an ion pair, an electron usually has to excite the molecule first, which can take several eV more than the energy given. Only the breaks that are listed were calculated, and another, such as one within a ligand or the loss of H2 or HX, may need less.", "breaks": [{"parts": [{"species": "ReOF3", "name": "trifluorooxorhenium", "spins": {"ReOF3": "triplet", "ReOF3⁺": "doublet", "ReOF3⁻": "doublet"}, "in_ωB97M-V_eV": {"adiabatic ionisation energy": 9.75, "adiabatic electron affinity": 3.03}}, {"species": "O", "name": "oxygen atom", "spins": {"O": "triplet", "O⁺": "quartet", "O⁻": "doublet"}, "in_ωB97M-V_eV": {"adiabatic ionisation energy": 13.79, "adiabatic electron affinity": 1.47}}], "thresholds": [{"bond dissociation energy at 0 K": "ReO2F3 → ReOF3 + O", "eV": {"ωB97M-V": 5.4, "PBE0-D3(BJ)": 5.58, "r²SCAN-D4": 6.16, "B2GP-PLYP-D3(BJ)": 6.04, "CCSD(T)": 5.79}, "agreement": "They agree on its sign, and span 0.76 eV (14% of ωB97M-V's).", "of_which_eV": {"zero-point": -0.13, "spin–orbit": -0.03}}, {"dissociative ionisation": "e⁻ + ReO2F3 → ReOF3⁺ + O + 2 e⁻", "eV": {"ωB97M-V": 15.15, "PBE0-D3(BJ)": 15.22, "r²SCAN-D4": 15.61, "B2GP-PLYP-D3(BJ)": 15.57, "CCSD(T)": 15.47}, "agreement": "They agree on its sign, and span 0.46 eV (3% of ωB97M-V's).", "of_which_eV": {"zero-point": -0.11, "spin–orbit": -0.05}, "dissociation_energy_of_ReO2F3⁺_into_these_in_ωB97M-V_eV": 2.34}, {"dissociative ionisation": "e⁻ + ReO2F3 → ReOF3 + O⁺ + 2 e⁻", "eV": {"ωB97M-V": 19.19, "PBE0-D3(BJ)": 19.41, "r²SCAN-D4": 19.85, "B2GP-PLYP-D3(BJ)": 19.69, "CCSD(T)": 19.3}, "agreement": "They agree on its sign, and span 0.66 eV (3% of ωB97M-V's).", "of_which_eV": {"zero-point": -0.13, "spin–orbit": -0.03}, "dissociation_energy_of_ReO2F3⁺_into_these_in_ωB97M-V_eV": 6.38}, {"dissociative attachment": "e⁻ + ReO2F3 → ReOF3⁻ + O", "eV": {"ωB97M-V": 2.37, "PBE0-D3(BJ)": 2.77, "r²SCAN-D4": 3.4, "B2GP-PLYP-D3(BJ)": 3.06, "CCSD(T)": 2.68}, "agreement": "They agree on its sign, and span 1.03 eV (43% of ωB97M-V's).", "of_which_eV": {"zero-point": -0.15, "spin–orbit": -0.01}, "dissociation_energy_of_ReO2F3⁻_into_these_in_ωB97M-V_eV": 5.59}, {"dissociative attachment": "e⁻ + ReO2F3 → ReOF3 + O⁻", "eV": {"ωB97M-V": 3.93, "PBE0-D3(BJ)": 4.21, "r²SCAN-D4": 4.67, "B2GP-PLYP-D3(BJ)": 4.67, "CCSD(T)": 4.4}, "agreement": "They agree on its sign, and span 0.74 eV (19% of ωB97M-V's).", "of_which_eV": {"zero-point": -0.13, "spin–orbit": -0.03}, "dissociation_energy_of_ReO2F3⁻_into_these_in_ωB97M-V_eV": 7.14}, {"ion pair": "e⁻ + ReO2F3 → ReOF3⁺ + O⁻ + e⁻", "eV": {"ωB97M-V": 13.68, "PBE0-D3(BJ)": 13.86, "r²SCAN-D4": 14.12, "B2GP-PLYP-D3(BJ)": 14.2, "CCSD(T)": 14.08}, "agreement": "They agree on its sign, and span 0.52 eV (4% of ωB97M-V's).", "of_which_eV": {"zero-point": -0.11, "spin–orbit": -0.05}}]}, {"parts": [{"species": "ReO2F2", "name": "difluorodioxorhenium", "spins": {"ReO2F2": "doublet", "ReO2F2⁺": "singlet", "ReO2F2⁻": "singlet"}, "in_ωB97M-V_eV": {"adiabatic ionisation energy": 9.46, "adiabatic electron affinity": 2.74}}, {"species": "F", "name": "fluorine atom", "spins": {"F": "doublet", "F⁺": "triplet", "F⁻": "singlet"}, "in_ωB97M-V_eV": {"adiabatic ionisation energy": 17.43, "adiabatic electron affinity": 3.34}}], "thresholds": [{"bond dissociation energy at 0 K": "ReO2F3 → ReO2F2 + F", "eV": {"ωB97M-V": 3.99, "PBE0-D3(BJ)": 4.05, "r²SCAN-D4": 4.44, "B2GP-PLYP-D3(BJ)": 4.25, "CCSD(T)": 4.13}, "agreement": "They agree on its sign, and span 0.45 eV (11% of ωB97M-V's).", "of_which_eV": {"zero-point": -0.1, "spin–orbit": -0.02}}, {"dissociative ionisation": "e⁻ + ReO2F3 → ReO2F2⁺ + F + 2 e⁻", "eV": {"ωB97M-V": 13.45, "PBE0-D3(BJ)": 13.36, "r²SCAN-D4": 13.53, "B2GP-PLYP-D3(BJ)": 13.29, "CCSD(T)": 13.39}, "agreement": "They agree on its sign, and span 0.24 eV (2% of ωB97M-V's).", "of_which_eV": {"zero-point": -0.06, "spin–orbit": -0.02}, "dissociation_energy_of_ReO2F3⁺_into_these_in_ωB97M-V_eV": 0.64}, {"dissociative ionisation": "e⁻ + ReO2F3 → ReO2F2 + F⁺ + 2 e⁻", "eV": {"ωB97M-V": 21.41, "PBE0-D3(BJ)": 21.48, "r²SCAN-D4": 21.96, "B2GP-PLYP-D3(BJ)": 21.62, "CCSD(T)": 21.46}, "agreement": "They agree on its sign, and span 0.55 eV (3% of ωB97M-V's).", "of_which_eV": {"zero-point": -0.1, "spin–orbit": -0.02}, "dissociation_energy_of_ReO2F3⁺_into_these_in_ωB97M-V_eV": 8.6}, {"dissociative attachment": "e⁻ + ReO2F3 → ReO2F2⁻ + F", "eV": {"ωB97M-V": 1.24, "PBE0-D3(BJ)": 1.5, "r²SCAN-D4": 1.99, "B2GP-PLYP-D3(BJ)": 1.64, "CCSD(T)": 1.38}, "agreement": "They agree on its sign, and span 0.75 eV (60% of ωB97M-V's).", "of_which_eV": {"zero-point": -0.12, "spin–orbit": -0.06}, "dissociation_energy_of_ReO2F3⁻_into_these_in_ωB97M-V_eV": 4.45}, {"dissociative attachment": "e⁻ + ReO2F3 → ReO2F2 + F⁻", "eV": {"ωB97M-V": 0.65, "PBE0-D3(BJ)": 0.83, "r²SCAN-D4": 1.15, "B2GP-PLYP-D3(BJ)": 0.9, "CCSD(T)": 0.79}, "agreement": "They agree on its sign, and span 0.50 eV (77% of ωB97M-V's).", "of_which_eV": {"zero-point": -0.1, "spin–orbit": -0.02}, "dissociation_energy_of_ReO2F3⁻_into_these_in_ωB97M-V_eV": 3.86}, {"ion pair": "e⁻ + ReO2F3 → ReO2F2⁺ + F⁻ + e⁻", "eV": {"ωB97M-V": 10.11, "PBE0-D3(BJ)": 10.14, "r²SCAN-D4": 10.25, "B2GP-PLYP-D3(BJ)": 9.94, "CCSD(T)": 10.04}, "agreement": "They agree on its sign, and span 0.31 eV (3% of ωB97M-V's).", "of_which_eV": {"zero-point": -0.06, "spin–orbit": -0.02}}]}], "notes": ["In ωB97M-V the lowest dissociative ionisation here is e⁻ + ReO2F3 → ReO2F2⁺ + F + 2 e⁻, at 13.45 eV. It's the lowest in the other methods too.", "In ωB97M-V the lowest dissociative attachment here is e⁻ + ReO2F3 → ReO2F2 + F⁻, at 0.65 eV. It's the lowest in the other methods too."]}, "structures": [{"species": "ReO2F3", "spin": "singlet", "starts_relaxed": {"by the learned potential": 16, "by DFT": 5}, "in_ωB97X-D3(BJ)": {"parts": [{"part": "Re", "count": 1, "Hirshfeld_charge_e": 0.99}, {"part": "O", "count": 2, "distances_Å": {"Re–O": 1.666}, "Hirshfeld_charge_e": -0.21}, {"part": "F", "count": 1, "distances_Å": {"Re–F": 1.865}, "Hirshfeld_charge_e": -0.2}, {"part": "F", "count": 2, "distances_Å": {"Re–F": 1.854}, "Hirshfeld_charge_e": -0.19}], "angles_degrees": {"F–Re–F": [80, 161], "F–Re–O": [95, 96, 126], "O–Re–O": [109]}, "zero_point_energy_eV": 0.39, "harmonic_wavenumbers_cm⁻¹": "95 265 285 304 342 368 384 632 695 720 1082 1128", "atoms_Å": "Re 0.000 0.000 0.000; O 0.322 1.046 -1.257; O 1.417 -0.749 0.456; F -1.674 -0.287 0.771; F -0.599 -1.389 -1.071; F 0.046 1.295 1.326"}}, {"species": "ReO2F3⁺", "spin": "doublet", "⟨S²⟩_in_ωB97M-V": 0.76, "starts_relaxed": {"by the learned potential": 22, "by DFT": 9}, "in_ωB97X-D3(BJ)": {"parts": [{"part": "Re", "count": 1, "Hirshfeld_charge_e": 1.19, "Hirshfeld_spin": -0.02}, {"part": "O", "count": 1, "distances_Å": {"Re–O": 1.636}, "Hirshfeld_charge_e": -0.06, "Hirshfeld_spin": -0.03}, {"part": "O", "count": 1, "distances_Å": {"Re–O": 1.85}, "Hirshfeld_charge_e": -0.01, "Hirshfeld_spin": 0.9}, {"part": "F", "count": 1, "distances_Å": {"Re–F": 1.793}, "Hirshfeld_charge_e": -0.05, "Hirshfeld_spin": -0.01}, {"part": "F", "count": 2, "distances_Å": {"Re–F": 1.8}, "Hirshfeld_charge_e": -0.04, "Hirshfeld_spin": 0.08}], "angles_degrees": {"F–Re–F": [92, 155], "F–Re–O": [80, 101, 112, 138], "O–Re–O": [111]}, "zero_point_energy_eV": 0.373, "harmonic_wavenumbers_cm⁻¹": "141 185 224 266 312 315 318 689 786 792 812 1178", "atoms_Å": "Re 0.000 0.000 0.000; O 0.324 1.027 -1.232; O 1.537 -0.880 0.534; F -1.735 0.041 0.452; F -0.206 -1.550 -0.890; F 0.458 1.012 1.415"}}, {"species": "ReO2F3⁻", "spin": "doublet", "⟨S²⟩_in_ωB97M-V": 0.75, "starts_relaxed": {"by the learned potential": 22, "by DFT": 9}, "in_ωB97X-D3(BJ)": {"parts": [{"part": "Re", "count": 1, "Hirshfeld_charge_e": 0.69, "Hirshfeld_spin": 0.71}, {"part": "O", "count": 2, "distances_Å": {"Re–O": 1.703}, "Hirshfeld_charge_e": -0.38, "Hirshfeld_spin": 0.07}, {"part": "F", "count": 1, "distances_Å": {"Re–F": 1.916}, "Hirshfeld_charge_e": -0.29, "Hirshfeld_spin": 0.05}, {"part": "F", "count": 2, "distances_Å": {"Re–F": 1.938}, "Hirshfeld_charge_e": -0.32, "Hirshfeld_spin": 0.05}], "angles_degrees": {"F–Re–F": [85, 170], "F–Re–O": [92, 120], "O–Re–O": [120]}, "zero_point_energy_eV": 0.342, "harmonic_wavenumbers_cm⁻¹": "149 218 230 247 316 317 321 560 564 625 923 1047", "atoms_Å": "Re 0.000 0.000 0.000; O 0.790 0.479 -1.430; O 0.826 -0.910 1.178; F -1.831 0.488 0.288; F -0.729 -1.590 -0.836; F 0.411 1.674 0.886"}}], "notes_on_the_results": {"doubts": ["ωB97M-V is 0.47 eV from CCSD(T) for e⁻ + ReO2F3 → ReOF3 + O⁻ (and over 0.35 eV for 2 more thresholds), so the main value is unsure.", "CCSD(T) is unsure, since its triples move it by 0.85 eV for e⁻ + ReO2F3 → ReOF3 + O⁺ + 2 e⁻ (and over 0.6 eV for 3 more thresholds).", "In the reference determinant of B2GP-PLYP-D3(BJ), ReO2F3⁺ at the neutral's structure is a mixture of spins (⟨S²⟩ is 0.95, against 0.75 for a pure doublet), which makes B2GP-PLYP-D3(BJ) less sure."]}, "run_times": ["search over shapes, conformers and spins, with the learned potential OrbMol-v2, 3 runs (5 to 6 atoms): 16 to 29 s each on 4 vCPUs (AMD EPYC).", "ωB97X-D3(BJ) relaxations of a neutral species, with its vibrations, and its single points in four functionals and with spin–orbit coupling, and its ions at that structure, its Hartree–Fock orbitals and its dipole in small fields, in PySCF (6 atoms): 546 s on 8 vCPUs (AMD EPYC).", "CCSD(T) in a quadruple-zeta basis, in PySCF, 6 runs (6 atoms): 373 to 2,594 s each on 32 vCPUs (AMD EPYC, Intel Xeon).", "search over the ions' shapes, conformers and spins, with the learned potential OrbMol-v2, 3 runs (5 to 6 atoms): 31 to 34 s each on 4 vCPUs (AMD EPYC).", "ωB97X-D3(BJ) relaxations of a cation, with its vibrations, and its single points in four functionals and with spin–orbit coupling, in PySCF (6 atoms): 1,053 s on 8 vCPUs (AMD EPYC).", "ωB97X-D3(BJ) relaxations of an anion, with its vibrations, and its single points in four functionals and with spin–orbit coupling, in PySCF (6 atoms): 904 s on 8 vCPUs (AMD EPYC).", "ωB97X-D3(BJ) relaxations of a neutral species, with its vibrations, and its single points in four functionals and with spin–orbit coupling, and its ions at that structure, its Hartree–Fock orbitals and its dipole in small fields, in PySCF, 4 runs (1 to 5 atoms): 14 to 1,316 s each on 4 vCPUs (AMD EPYC).", "CCSD(T) in a quadruple-zeta basis, in PySCF, 12 runs (5 atoms): 138 to 1,748 s each on 16 vCPUs (AMD EPYC, Intel Xeon).", "ωB97X-D3(BJ) relaxations of a cation, with its vibrations, and its single points in four functionals and with spin–orbit coupling, in PySCF, 4 runs (1 to 5 atoms): 7 to 746 s each on 4 vCPUs (AMD EPYC).", "ωB97X-D3(BJ) relaxations of an anion, with its vibrations, and its single points in four functionals and with spin–orbit coupling, in PySCF, 4 runs (1 to 5 atoms): 10 to 1,506 s each on 4 vCPUs (AMD EPYC).", "CCSD(T) in a quadruple-zeta basis, in PySCF, 6 runs (1 atoms): 5 to 10 s each on 4 vCPUs (AMD EPYC)."]}